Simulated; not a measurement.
{"formula": "InO", "space_group": "I4/mmm", "property": "point defect", "of": {"defect": "O vacancy"}, "method": {"name": "DD-RSH-CAM supercell at one k-point, with the atoms held where r²SCAN left them after a search in PBEsol, and corrected for its size", "program": "VASP 6.6.1, with our DFT code for the band gap and the permittivities, and pydefect 0.10.1 for the correction", "known_error": "Seven anion vacancies' levels were 0.2 eV from measured ones on average."}, "notes": ["Charges from +2 to −2 were calculated, in a supercell of 48 atoms whose images lie 9.6 Å apart. There, at one mean-value k-point, away from Γ, VASP relaxed 14 defect structures with PBEsol, and then, with r²SCAN, the best at each charge that the defect held. A relaxation stops, often at its first step in the second functional, once it is predicted to gain under 4 meV more in the first or 8 meV in the second, and that gain is counted. One that runs out of steps may have up to 50 meV left. The size correction (after Kumagai and Oba) uses a static permittivity of 9.4 to 11.8 by axis.", "The remaining notes are on the crystal's structure and ground state.", "The gap of an oxide of Zn, Cd, In or tetravalent Sn in r²SCAN is often half the real one."], "caution": "Some of these results are doubtful; see the notes after them.", "values": {"host_band_gap_eV": 2.34, "stable_charges": [2, 1, 0], "transition_levels": [{"charges": "+2/+1", "above_valence_band_eV": 1.8, "below_conduction_band_eV": 0.54}, {"charges": "+1/0", "above_valence_band_eV": 1.83, "below_conduction_band_eV": 0.51}]}, "structure": {"cell": {"a": 3.914, "c": 9.507}, "sites": [["In", "4e", 0, 0, 0.1458], ["O", "4d", 0, 0.5, 0.25]], "relaxed_in": "r²SCAN", "starting_structure": "a calculated one from the Alexandria database"}, "ground_state": {"method": "r²SCAN", "program": "our DFT code", "energy_above_hull_meV_per_atom": 0, "magnetic_order": "none"}, "notes_on_the_results": {"notes": ["VASP then ran DD-RSH-CAM on three of the defect's structures and on the perfect cell, with the atoms held. Those are the states that were stable in r²SCAN or might become so, and the hybrid hasn't tested any other charge. The valence-band top is the perfect cell's highest level, moved by r²SCAN's step from its k-point to the true top, and the gap of 2.3 eV is DD-RSH-CAM's by our DFT code. DD-RSH-CAM's share of exact exchange falls from 100% at short range to 19% at long range, which is the inverse of the crystal's electronic permittivity, and is half way between at 0.4 Å.", "As the Fermi level rises through the gap, the defect's charge goes from +2 to +1, then 0. (+2/+1) lies 1.80 eV above the valence-band top and 0.54 eV below the conduction-band bottom. (+1/0) lies 1.83 eV above the valence-band top and 0.51 eV below the conduction-band bottom. No negative state was found to be stable in the gap.", "Counting from the valence-band top, the study from r²SCAN's energies, in HSE06's gap of 1.6 eV, has (+2/0) at 1.36 eV. That puts (+2/0) 0.27 eV below HSE06's conduction-band bottom.", "At a charge of 0, its 4 nearest In (at first 2.19 Å away) move about 0.05 Å inwards. At a charge of +1, with one unpaired electron, its 4 nearest In (at first 2.19 Å away) move about 0.1 Å outwards. At a charge of +2, its 4 nearest In (at first 2.19 Å away) move about 0.2 Å outwards.", "The charge +1 is stable by only 0.02 eV, which is within this method's error, so it may not be stable at all. In our tests on nine oxides of Zn, Cd or main-group metals, DD-RSH-CAM's gap was always wider than the measured one, by 0.7 eV on average. So this gap may be too wide, and levels may lie nearer one edge or both than is given."]}, "run_times": {"this_property": ["Our DFT code, r²SCAN DFPT permittivity and Born charges with their ground state (4 atoms, 288 k-points, further k-points of its own for the field's response): 25 s on 4 vCPUs (AMD EPYC).", "Our DFT code, RPA@r²SCAN dielectric matrix at one q-point with its ground state (4 atoms, 9 k-points, 654 empty bands, 150 eV screening cutoff): 7 s on 4 vCPUs (AMD EPYC).", "Our DFT code, DD-RSH-CAM single point (4 atoms, 243 k-points): 15 s on 16 vCPUs (AMD EPYC).", "Our DFT code, DD-RSH-CAM's screened stand-in single point with band energies (4 atoms, 243 k-points, bands at 1 k-point): 25 s on 16 vCPUs (AMD EPYC).", "Our DFT code, r²SCAN single point (4 atoms, 128 k-points): 2 s on 4 vCPUs (AMD EPYC 9R45).", "Our DFT code, HSE06 single point with band energies (4 atoms, 243 k-points, bands at 1 k-point): 8 s on 16 vCPUs (AMD EPYC 9R45).", "Our DFT code, r²SCAN single point with band energies (4 atoms, 243 k-points, bands at 4 k-points): 3 s on 4 vCPUs (Intel Xeon 6975P-C).", "Our DFT code, r²SCAN DFPT Γ-point phonons, permittivity and Born charges with their ground state (4 atoms, 288 k-points, further k-points of its own for the field's response): 31 s on 4 vCPUs (Intel Xeon 6975P-C).", "pydefect, finite-size charge corrections, 15 runs: 2 to 4 s each on 4 vCPUs (AMD EPYC), summing to 41 s.", "Its runs, timed or not, include those on the perfect crystal, and the semilocal search for the defect's structures."]}}